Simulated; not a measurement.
{"subject": "Diffusion of one Nb adatom on Si(111), with one Cl on each top Si atom", "series": ["Adatoms on Si(111), with one Cl on each top Si atom, in which the adatom changes"], "substrate": "The cell has Cl₉H₉Si₅₄ and one adatom, in 11.53 × 11.53 Å at 120°, and is 26.1 Å high. The slab was cut from the bulk crystal, with 3 bilayers and an H-capped back. The lowest bilayer and its H are held. Its lattice constants are r²SCAN+rVV10's. The clean slab was relaxed in each semilocal method, also from one random shake, which found nothing lower by over 0.02 eV.", "method": {"r²SCAN+rVV10": "Plane-wave PAW in the DFT code, with a cutoff of 510 eV (the middle of a smooth one), 2 × 2 k-points centred on Γ, Gaussian smearing of 0.01 eV extrapolated to zero, and a dipole correction. Spin is collinear, with a free moment. Each site and saddle is converged to 0.03 eV/Å on DFT's own forces, and each saddle's DFT curvature along its path is negative or nearly zero, unless a doubt says otherwise. Forces had an SCF tolerance of 1e-6 eV an atom, which is looser than the default. Each energy had the default, and the program's search for lower electronic states.", "rev-vdW-DF2": "Converged in the same way in the same cell, with a cutoff of 510 eV. Its points began at r²SCAN+rVV10's, and it had no search of its own for other sites or paths.", "PBEsol": "Converged in the same way in the same cell, with a cutoff of 510 eV. Its points began at r²SCAN+rVV10's, and it had no search of its own for other sites or paths.", "HSE06+D3(BJ)": "Single points on r²SCAN+rVV10's structures, at 510 eV, with the search for lower electronic states. D3 has its published weights, under which its coefficients can jump along a path, so the barriers are HSE06's without it. Only each route's highest saddle was repeated.", "search": "The learned potential PET-MAD-S v1.6.0, corrected to this case's 40 r²SCAN+rVV10 points, proposed the structures. From 8 unlike places it found 1 site and traced 1 path between sites. Exchange with the surface's atoms isn't covered. Every energy here is DFT's, but which sites a saddle joins, and the stability of each point in other directions, rest on that corrected potential. Two uncorrected potentials also relaxed starts on and between the surface's caps, and gave no new low site. One more round let routes stop at minima beneath the surface that lie above the lowest site, and gave no clearly lower route on the corrected potential.", "left_out": "The energies have no zero-point or thermal part, and no spin–orbit coupling. The cell is neutral, and the surface has no defects but those named."}, "known_errors": ["Against 87 measured barriers on flat faces, mostly of metals, r²SCAN+rVV10's median error is 26% (0.08 eV), more often too high than too low, which misses our mark of 20%. Between cases that share an adatom or a substrate and differ by over 0.1 eV, it has the right order in 169 of 186 pairs, with a mean error of 47% of the mean difference. The measurements have errors too, and those of different laboratories sometimes differ severalfold. Only 9 of them aren't on metals (Ge(001), Si(001), TiO2(110), graphene), and there the median error is 31% (0.09 eV), or 26% in PBEsol.", "Against 26 measured adsorption energies of metal atoms, nearly all on metals, r²SCAN+rVV10's median error is 26% (0.53 eV; always guessing the measured median gives 15%), and it binds too strongly in 21. That misses our mark of 10%.", "A harder search from other starts, begun on another potential, was made for 19 random cases of this sort (4 slower ones, on the less symmetric faces above all, had not ended, and may do worse). It changed 1 of 18 barriers by over 0.03 eV (+0.12 eV), and 3 more had a value in only one of the searches. Rearranged structures are only met by chance, and it met one over 0.1 eV below the usual search's lowest in 4 of those cases. In one its lowest site was 0.1 eV (3%) lower.", "Thicker or wider slabs of this sort weren't tried with an adatom."], "meanings": "An adsorption energy is from the clean slab and the free atom, and is negative where the atom binds. A barrier for hopping is the highest saddle on the lowest route that was found from the adatom's lowest site to a copy of it, less that site's energy. A structure counts as rearranged, and not as a site, if an atom of the slab has left its place, or if the adatom lies over 2 Å below where it would touch the slab from above (by covalent radii). The capping Cl isn't counted in that height, so a site may lie between the caps or under them. At a site no such Cl has come off the slab.", "doubts": ["Some of these results are doubtful; see the notes after them."], "energies_eV": {"adsorption energy": {"r²SCAN+rVV10": -4.147, "rev-vdW-DF2": -4.636, "PBEsol": -5.425, "HSE06+D3(BJ)": -4.26}, "adsorption energy in the rearranged structure": {"r²SCAN+rVV10": -4.797}}, "not_found": ["r²SCAN+rVV10 has no barrier for hopping in the easiest direction, as the paths that were tried lead down into a rearranged structure."], "agreement_between_methods": ["The adsorption energy spans 1.278 eV among these 4 methods, or 28% of their mean size.", "They agree on the sign of each energy that more than one of them gives."], "sites_and_saddles_in_r²SCAN+rVV10": {"lowest site": {"nearest_neighbours_A": "1 Si at 2.40, 1 Si at 2.45, 1 Si at 2.46, 1 Si at 2.66, 1 Cl at 2.69, 1 Cl at 2.70, 1 Cl at 2.71, 2 Si at 2.75", "height_over_the_clean_slab's_outermost_atom_A": -1.28, "most_displaced_atom_of_the_slab": "Cl, by 0.17 Å", "adatom's_Bader_charge_e": 0.88, "adatom's_Hirshfeld_moment_muB": 0.45, "cell's_moment_muB": 1.0, "highest_filled_and_lowest_empty_level_at_the_sampled_k_points_from_the_vacuum_eV": {"r²SCAN+rVV10": [-5.04, -4.67], "HSE06+D3(BJ)": [-5.23, -4.53]}, "atoms_around_the_adatom_A": "Nb 0.00 0.00 0.00; Si 0.00 -2.28 -0.76; Si -2.05 1.10 -0.78; Si 2.05 1.10 -0.78; Si 0.00 2.17 -1.54; Cl 2.02 1.11 1.39; Cl -2.02 1.11 1.40; Cl 0.00 -2.29 1.43; Si 1.96 -1.11 -1.57; Si -1.96 -1.11 -1.57"}, "rearranged structure": {"energy_over_the_lowest_site_eV": -0.649, "nearest_neighbours_A": "2 Cl at 2.30, 1 Cl at 2.61, 1 Cl at 2.66, 2 Si at 2.79", "height_over_the_clean_slab's_outermost_atom_A": 0.18, "most_displaced_atom_of_the_slab": "Cl, by 1.34 Å, with its neighbours 1 Nb at 2.30 Å", "adatom's_Hirshfeld_moment_muB": 0.86, "cell's_moment_muB": 1.0, "highest_filled_and_lowest_empty_level_at_the_sampled_k_points_from_the_vacuum_eV": {"r²SCAN+rVV10": [-5.67, -4.9]}, "atoms_around_the_adatom_A": "Nb 0.00 0.00 0.00; Cl -1.05 1.70 1.15; Cl 0.97 -1.74 1.15; Cl 2.25 1.31 -0.17; Cl -2.29 -1.33 -0.24; Si 0.83 -1.52 -2.18; Si -0.89 1.48 -2.18; Si -0.94 -0.54 -3.31; Si 2.78 1.61 -2.33; Si -2.79 -1.61 -2.39; Si 2.81 -0.61 -3.06"}}, "clean_surface": {"band_edges_on_a_Γ_centred_3x3_mesh_from_the_vacuum_eV": {"r²SCAN+rVV10": [-5.93, -4.74], "HSE06+D3(BJ)": [-6.26, -4.64]}, "the_same_at_the_k_points_of_the_adatom's_runs,_which_can_miss_the_edges": {"r²SCAN+rVV10": [-5.93, -4.74], "HSE06+D3(BJ)": [-6.26, -4.64]}}, "free_atom": {"moment_muB": {"r²SCAN+rVV10": 5.0, "rev-vdW-DF2": 5.0, "PBEsol": 5.0, "HSE06+D3(BJ)": 5.0}, "has_fractional_occupations_in": ["rev-vdW-DF2", "PBEsol"]}, "notes_on_the_results": {"doubts": ["The search met a structure in which the atom has gone beneath the surface, or displaced or reacted with its atoms, and which is 0.65 eV lower in r²SCAN+rVV10. So any barriers are those of a metastable adatom, and the barrier to that structure, which wasn't calculated, may be lower."]}, "run_times": ["r²SCAN+rVV10 relaxation of a clean slab (72 atoms): 63 s on 16 vCPUs (AMD EPYC).", "search for sites and paths on the learned potential PET-MAD-S v1.6.0 (73 atoms): 100 s on 8 vCPUs (Intel Xeon).", "r²SCAN+rVV10 single points that steer the search in the DFT code, 3 runs (73 atoms): 11 to 24 s each on one H100.", "search for sites and paths on the learned potential PET-MAD-S v1.6.0, corrected to the DFT points so far, 4 runs (73 atoms): 321 to 1,276 s each on 8 vCPUs (AMD EPYC, Intel Xeon).", "r²SCAN+rVV10 points that settle a minimum, and its search for lower states, in the DFT code, 3 runs (73 atoms): 35 to 76 s each on one H100.", "r²SCAN+rVV10 points that settle a saddle, and its search for lower states, in the DFT code, 2 runs (73 atoms): 36 to 99 s each on one H100.", "search for sites between the caps, on the learned potential PET-MAD-S v1.6.0 (73 atoms): 81 s on 16 vCPUs (AMD EPYC).", "search for sites between the caps, on the learned potential PET-OMat-S v1.0.0 (73 atoms): 97 s on 16 vCPUs (AMD EPYC).", "r²SCAN+rVV10 single point of a clean slab, with the search for lower states, in the DFT code (72 atoms): 93 s on 16 vCPUs (AMD EPYC).", "r²SCAN+rVV10 states of a free atom in the DFT code (1 atoms): 89 s on 8 vCPUs (AMD EPYC).", "r²SCAN+rVV10 single point of a clean slab, for its band edges, in the DFT code (72 atoms): 9 s on one H200.", "rev-vdW-DF2 relaxation of a clean slab, 2 runs (72 atoms): 29 to 135 s each on 16 vCPUs (AMD EPYC).", "rev-vdW-DF2 single point of a clean slab, with the search for lower states, in the DFT code (72 atoms): 70 s on 16 vCPUs (AMD EPYC).", "rev-vdW-DF2 states of a free atom in the DFT code (1 atoms): 48 s on 8 vCPUs (AMD EPYC).", "rev-vdW-DF2 points that settle a minimum, and its search for lower states, in the DFT code (73 atoms): 57 s on one H100.", "PBEsol relaxation of a clean slab, 2 runs (72 atoms): 15 to 85 s each on 16 vCPUs (AMD EPYC).", "PBEsol single point of a clean slab, with the search for lower states, in the DFT code (72 atoms): 77 s on 16 vCPUs (AMD EPYC).", "PBEsol states of a free atom in the DFT code (1 atoms): 17 s on 8 vCPUs (AMD EPYC).", "PBEsol points that settle a minimum, and its search for lower states, in the DFT code (73 atoms): 44 s on one H100.", "HSE06+D3(BJ) single point of a clean slab, with the search for lower states, in the DFT code (72 atoms): 25 s on one H200.", "HSE06+D3(BJ) states of a free atom in the DFT code (1 atoms): 251 s on 8 vCPUs (AMD EPYC).", "HSE06+D3(BJ) single point of a clean slab, for its band edges, in the DFT code (72 atoms): 11 s on one H200.", "HSE06+D3(BJ) single points, with the search for lower states, in the DFT code (73 atoms): 35 s on one H100."]}